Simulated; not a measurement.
{"formula": "RaTeF", "space_group": "C2/m", "property": "relaxed structure and formation energy", "method": {"name": "r²SCAN+rVV10", "program": "dft", "known_error": "On compounds with a large volume per atom in our tests, it missed measured formation enthalpies by 0.06 eV per atom and volumes by 1.7% on average."}, "notes": ["A learned potential took the relaxation's first steps, and DFT finished it. No distortion of lower symmetry was looked for, except any that an order of spins or orbitals brings, so the crystal may be unstable against one.", "The values with spin–orbit coupling rest on a further run, with no atom moved. All the others leave it out.", "The hull is built from a list of measured and predicted phases of these elements, in the same method. Most of those were relaxed by a learned potential and then loosely by DFT, which in a few left the potential's cell as it was.", "The formation energy is relative to bcc Ra, trigonal Te and F₂ molecules.", "Our list of phases has no other structure of this formula, so none was compared.", "Nearly all the compounds of Ra from which the hull is built are copies of like elements' compounds, so a missing competing phase is likelier than usual.", "Radium has no stable isotope, so this crystal is radioactive.", "The gap in r²SCAN+rVV10 is typically 20 to 30% too narrow, by our tests.", "With spin–orbit coupling a gap in r²SCAN+rVV10 is usually too narrow, so it needn't be nearer the real one than the gap without."], "structure": {"cell": {"a": 6.763, "b": 6.829, "c": 7.884, "beta": 103.27}, "sites": [["Ra", "4i", 0.2156, 0, 0.8207], ["Te", "4i", 0.3336, 0, 0.363], ["F", "4g", 0, 0.2358, 0]], "relaxed_in": "r²SCAN+rVV10", "before_relaxation": {"source": "a guess, made by putting other elements into another crystal's structure, with its cell estimated from like compounds, by learned potentials and a fit to DFT's volumes", "space_group": "C2/m", "cell": {"a": 7.015, "b": 6.95, "c": 7.844, "beta": 104.51}, "sites": [["Ra", "4i", 0.2175, 0, 0.8179], ["Te", "4i", 0.3349, 0, 0.3596], ["F", "4g", 0, 0.2337, 0]]}}, "values": {"formation_energy_eV_per_atom": -2.731, "energy_above_hull_meV_per_atom": 17, "cohesive_energy_eV_per_atom": 4.42, "band_gap_eV": 1.65, "gap_is_direct": false, "least_direct_gap_eV": 1.68, "density_g_per_cm3": 6.98, "volume_Å3_per_atom": 29.53, "magnetic_order": "none", "formation_energy_with_spin_orbit_eV_per_atom": -2.727, "band_gap_with_spin_orbit_eV": 1.55, "least_direct_gap_with_spin_orbit_eV": 1.61, "dimensions_of_bonding": 3, "is_polar": false, "nearest_neighbours_Å": {"Te–Te": 2.74, "Ra–F": 2.77}, "neighbours": {"Ra": "4 F (2 at 2.77 and 2 at 2.78 Å) and 5 Te (2 at 3.66, 2 at 3.69 and 1 at 3.87 Å) [1 more Te at 4.16 Å]", "Te": "1 Te at 2.74 Å and 5 Ra (2 at 3.66, 2 at 3.69 and 1 at 3.87 Å)", "F": "4 Ra (2 at 2.77 and 2 at 2.78 Å)"}, "lowest_mixture_of_other_formulas": [{"formula": "Ra2TeF2", "space_group": "I4/mmm", "share_of_atoms": 0.417, "formation_energy_eV_per_atom": -3.293, "structure_is_by_analogy": true}, {"formula": "RaTe3", "space_group": "P-42_1m", "share_of_atoms": 0.333, "formation_energy_eV_per_atom": -1.049, "structure_is_by_analogy": true}, {"formula": "RaF2", "space_group": "Fm-3m", "share_of_atoms": 0.25, "formation_energy_eV_per_atom": -4.109}], "energy_above_that_mixture_meV_per_atom": 17}, "notes_on_the_results": {"notes": ["Through its 5 Te and 4 F, Ra shares faces with 4 Ra, edges with 8 Ra, and corners with 4 Ra.", "The relaxed crystal is itself among the listed phases, one built by analogy with a form of BaSF.", "No moments survive from a start with parallel spins.", "The band gap is indirect, from a point near k = (0.44, 0, 0.22) to a point near k = (0.66, 0, −0.36). The least direct gap lies at a point near k = (0.61, 0, −0.36). Here k is in the reciprocal axes of the conventional cell."]}, "run_times": {"relaxation_and_ground_state": ["The learned potential PET-MAD, first guess at the structure, which DFT may not use (6 atoms): 12 s on 4 vCPUs (Intel Xeon).", "r²SCAN+rVV10 single point, 3 runs (6 atoms): from 23 s (36 k-points) to 35 s (48 k-points, spin-polarised) on 4 vCPUs (Intel Xeon), summing to 89 s.", "r²SCAN+rVV10 relaxation (6 atoms, 48 k-points, 9 steps): 84 s on 4 vCPUs (Intel Xeon).", "r²SCAN+rVV10 single point with band energies, 2 runs (6 atoms, 50 k-points): 29 s (bands at 104 k-points) and 30 s (bands at 23 k-points) on 4 vCPUs (Intel Xeon).", "r²SCAN+rVV10+SOC single point with band energies, 2 runs (6 atoms, 36 k-points): 39 s (bands at 14 k-points) and 3.7 min (with a search for the band edges over many further k-points) on 16 vCPUs (Intel Xeon).", "Together these used 86 vCPU-minutes."]}}